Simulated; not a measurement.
{"formula": "AgSbOSe", "space_group": "P4/nmm", "property": "refractive index and optical absorption", "method": {"name": "r²SCAN by independent particles, moved to HSE06's gap, without excitons, local fields, phonons or spin–orbit coupling", "program": "dft", "known_error": "In our tests on 54 crystals with direct gaps over 1.2 eV, it missed the refractive index measured below the gap by 3% on average, while Abbe numbers were about a quarter too high, and absorption near the edge was often only half the measured."}, "notes": ["If p, d or f levels of Sb form a band edge, spin–orbit coupling mixes them, which can shrink the spread between polarisations.", "The onsets share the error of HSE06's gap. In our tests on 80 compounds of Cu or Ag, HSE06 missed the measured gap by 0.35 eV on average, and was usually too narrow.", "The remaining notes are on the crystal's structure and ground state.", "r²SCAN puts Cu's and Ag's filled d levels too high, so such a compound's gap is typically 0.6 to 1.1 eV too narrow, and can close."], "caution": "Some of these results are doubtful; see the notes after them.", "values": {"refractive_index_at_long_wavelengths": 3.52, "electronic_permittivity": 12.4, "refractive_index_at_589_nm": 4.19, "refractive_index_at_589_nm_by_polarisation": {"across c": 4.08, "along c": 4.44}, "birefringence_at_long_wavelengths": 0.208, "birefringence_at_589_nm": 0.354, "abbe_number": null, "onset_of_direct_absorption_at_1_per_μm_eV": 1.37, "onset_above_band_gap_eV": 0.71, "onset_of_direct_absorption_at_10_per_μm_eV": 1.72, "direct_absorption_at_589_nm_per_μm": 18, "efficiency_of_an_ideal_solar_cell_0.5_μm_thick_by_direct_absorption_percent": 11.7}, "structure": {"origin_choice": 2, "cell": {"a": 3.901, "c": 9.513}, "sites": [["Ag", "2a", 0.75, 0.25, 0], ["Sb", "2c", 0.25, 0.25, 0.3752], ["O", "2b", 0.75, 0.25, 0.5], ["Se", "2c", 0.25, 0.25, 0.7923]], "relaxed_in": "r²SCAN", "starting_structure": "a calculated one from the Open Quantum Materials Database"}, "ground_state": {"method": "r²SCAN", "program": "dft", "energy_above_hull_meV_per_atom": 121, "magnetic_order": "none"}, "notes_on_the_results": {"notes": ["Every transition is moved up by 0.38 eV, which makes the least direct gap 1.29 eV, as in HSE06. The band gap in HSE06 is 0.67 eV, and without phonons nothing is absorbed between the two.", "The transition across r²SCAN's least direct gap, at Z, is allowed: its Kane energy 2|p|²/m is 2.51 eV, as a mean over polarisations (3.8 across c and 0.00 along c). That is summed over the 2 transitions within about 0.03 eV of the lowest.", "Some polarisation reaches 1 per μm at 1.33 eV, and at 1.76 eV all of them do, a spread of 0.42 eV. By axis, it is first reached at 1.33 eV across c and 1.76 eV along c.", "Up to 8 eV, the mean ε₂, smoothed by 0.1 eV, has peaks of 11 at 2.4 eV, 16 at 3.3 eV and 16 at 4.0 eV.", "Light of 589 nm lies above the direct gap, so the index there is the real part of a complex one, which we haven't tested and which can change fast with the wavelength. The mean index doesn't rise from 656 nm to 486, where it is 4.18 and 3.49, so it has no Abbe number.", "Sunlight (AM1.5G) offers 61.1 mA/cm² above the band gap of 0.67 eV, of which a film 500 nm thick on a mirror, with no reflection at its front, absorbs 33.5 by direct transitions. With only the radiative loss of a perfect absorber with that gap, a film's efficiency would be 11.7%. With so indirect a gap a real film also absorbs with a phonon's help, as silicon does, and could be far more efficient.", "Spin–orbit coupling, which is left out, narrows the least direct gap by 0.13 eV, and may move the onsets by as much."]}, "run_times": {"this_property": ["HSE06 single point with band energies (8 atoms, 147 k-points, bands at 4 k-points): 31 s on 16 vCPUs (Intel Xeon).", "HSE06 single point (8 atoms, 147 k-points): 13 s on 16 vCPUs (Intel Xeon).", "r²SCAN single point with independent-particle optics (8 atoms, 256 k-points, 128-point k-mesh for the optics, 86 bands, k·p interpolation between the k-points): 39 s on 4 vCPUs (Intel Xeon).", "r²SCAN single point with independent-particle optics (8 atoms, 256 k-points, 1 k-point for the optics, 12 empty bands): 21 s on 4 vCPUs (Intel Xeon).", "Together these used 16 vCPU-minutes."]}}